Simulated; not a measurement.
{"material": "amorphous Sn₆₄Ga₂₇Mg₉ oxide", "nominal_atomic_percent": {"Ga": 9.73, "Mg": 3.24, "O": 63.96, "Sn": 23.06}, "how_its_cells_were_made": "The learned potential PET-MAD-S 1.6 cooled 6 melts of about 101 atoms (starting temperature 3400 to 4000 K) at 75 to 89 K/ps, with its pressure corrected to DFT's, to 45% of their starting temperature, and then to 300 K in a few ps. VASP, in r²SCAN+rVV10 without spin, then relaxed each glass's atoms and volume at 0 K. Springs kept the hot anions from pairing. So fast a quench leaves more disorder than a real glass has, and the composition may really crystallise or unmix.", "cells": 6, "density": {"method": "The volume that VASP's r²SCAN+rVV10 gave after the learned potential's quench.", "known_error": "It was 4% from the measured density (root mean square) in 45 oxide glasses and dense films.", "g_per_cm3": 6.06}, "thermal_conductivity": {"method": "Calculated by the harmonic theory of Allen and Feldman, in r²SCAN+rVV10 without spin, by our plane-wave PAW DFT code. That relaxed each cell's atoms again at its volume, to 0.003 eV/Å, and found its force constants by perturbation theory, at 500 eV and Γ. They were interpolated to 4×4×4 wavevectors, with the long-ranged forces of the Born charges. A mode's diffusivity sums its couplings to the others by the heat flux, and we gave that sum's delta function a Gaussian's standard deviation of 1.1 meV, which is four spacings of the lower half of the modes. The modes have Bose–Einstein statistics, and the structure is frozen at every temperature. Anharmonicity, the long free paths of sound waves, any electrons' heat and a film's interfaces are left out.", "known_error": "It usually reads low, and it failed its check on films. For about 55 bulk oxide glasses at room temperature, it gave a median 0.8 of the measured value, and 0.65 to 1.1 for eight in ten. About a quarter of those were measured as diffusivities, which we multiplied by our own heat capacities. For 19 oxide and nitride films the median was 0.8 too, but that range was 0.5 to 1.6, and it predicted the changes between one laboratory's films no better than assuming none. In–Zn and In–Ga–Zn oxides read 0.45 to 0.75, and no oxide of Hf or Zr could be checked. Other temperatures are nearly unchecked, and the cold values can be much lower still, as Si₃N₄'s was at 100 K.", "numerical_tests": "In tests on three to fourteen oxide cells each, other k-points, a higher cutoff or HSE06 moved the value at 300 K by under 2%. Twice the atoms moved Al₂O₃'s by 2%, and SiO₂'s by −1 ± 8%. VASP's force constants, with our own sum, agreed within 3% in two cells.", "at_300_k_w_per_m_k": 0.825, "its_standard_error_over_the_cells": 0.02, "by_cell_at_300_k_w_per_m_k": {"1": 0.856, "2": 0.852, "3": 0.755, "4": 0.882, "5": 0.809, "6": 0.798}, "thermal_diffusivity_at_300_k_mm2_per_s": 0.33, "by_temperature_w_per_m_k": {"100 K": 0.437, "150 K": 0.59, "200 K": 0.697, "250 K": 0.772, "300 K": 0.825, "400 K": 0.891, "500 K": 0.927, "600 K": 0.949}}, "minimum_thermal_conductivity": {"method": "Cahill and Pohl's formula, for comparison, with the speeds of sound from Voigt's averages of VASP's r²SCAN+rVV10 elastic constants. For those a learned potential proposed how the ions follow a strain.", "known_error": "For about 75 oxides and nitrides, the value at 300 K was a median 1.0 times the measured one, and 0.7 to 1.6 for eight in ten. Such cells' Young's moduli average about a fifth under the measured ones, so the speeds are probably a tenth low.", "longitudinal_and_transverse_speeds_km_per_s": [5.39, 2.83], "at_300_k_w_per_m_k": 1.0, "at_high_temperature_w_per_m_k": 1.1}, "thermodynamics": {"method": "Our harmonic sums over the same r²SCAN+rVV10 modes of our DFT code, at constant volume.", "known_error": "They weren't checked against measurements. They leave out anharmonicity, expansion, the glass transition and the configurational entropy.", "heat_capacity_j_per_g_k": {"100 K": 0.167, "150 K": 0.254, "200 K": 0.322, "250 K": 0.374, "300 K": 0.413, "400 K": 0.462, "500 K": 0.49, "600 K": 0.507}, "vibrational_entropy_at_300_k_j_per_k_and_mole_of_atoms": 19.2, "zero_point_energy_mev_per_atom": 69.8}, "vibrations": {"method": "Our sums over the same harmonic r²SCAN+rVV10 modes and Allen–Feldman diffusivities of our DFT code, with the cells pooled. A participation ratio is 1 where all atoms share a mode's energy equally.", "known_error": "They weren't checked against measurements. In four cells of various glasses, VASP's wavenumbers agreed within about 5 cm⁻¹ (root mean square). So small a cell describes the lowest band poorly, and overstates a localised mode's participation ratio.", "columns": ["per cent of the modes", "their mean diffusivity in mm²/s", "per cent of the conductivity at 300 K", "their mean participation ratio at Γ", "per cent of the infrared intensity at Γ, by the Born charges of every cell"], "by_wavenumber_per_cm": {"0 to 50": [1.1, 1.144, 5.2, 0.22, 0.1], "50 to 100": [6.4, 0.558, 14.2, 0.26, 0.9], "100 to 150": [9.5, 0.453, 17.0, 0.32, 1.8], "150 to 200": [9.8, 0.389, 14.6, 0.38, 3.4], "200 to 250": [9.3, 0.339, 11.7, 0.4, 6.4], "250 to 300": [8.2, 0.284, 8.1, 0.38, 8.1], "300 to 350": [6.7, 0.246, 5.5, 0.35, 8.8], "350 to 400": [6.1, 0.197, 3.8, 0.28, 7.6], "400 to 450": [5.8, 0.208, 3.5, 0.26, 9.7], "450 to 500": [6.2, 0.24, 4.0, 0.27, 12.9], "500 to 550": [6.0, 0.248, 3.6, 0.27, 11.6], "550 to 600": [5.5, 0.24, 2.9, 0.24, 10.0], "600 to 650": [5.2, 0.226, 2.3, 0.22, 6.3], "650 to 700": [4.9, 0.207, 1.9, 0.19, 5.6], "700 to 750": [4.1, 0.148, 1.0, 0.13, 3.1], "750 to 800": [3.5, 0.092, 0.5, 0.09, 2.4], "800 to 850": [1.6, 0.042, 0.1, 0.04, 1.3], "850 to 900": [0.1, 0.014, 0.0, 0.02, 0.1]}}, "dielectric_response": {"method": "Perturbation theory in r²SCAN+rVV10 by our DFT code, on a shifted 2×2×2 mesh, with the ions' part from the harmonic modes at Γ. One soft mode can dominate that part in a cell, so these are medians over every cell.", "known_error": "These weren't themselves checked against measurements. In 356 oxide cells both constants were a median 2% above those of a method in VASP, whose static constant erred by about 25% against measured oxides. That one was 1.6 to 1.8 times too high for five of nine films with much La or Zr, and only 0.4 to 0.6 of the four highest measured constants, those of Nb₂O₅, SrTa₂O₆, LaLuO₃ and a bismuth borate.", "electronic_dielectric_constant": 4.04, "static_dielectric_constant": 13.7, "mean_born_charges_e": {"Ga": 3.08, "Mg": 2.21, "O": -2.04, "Sn": 4.05}}, "run_times": ["r²SCAN+rVV10 relaxation, perturbation theory with a field and Allen–Feldman sums in our DFT code, 6 runs (100 to 103 atoms): 596 to 791 s each on 16 vCPUs (AMD EPYC)."]}